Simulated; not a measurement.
{"series": "A free film of HfO2 with faces that come from the fluorite cube's {111}, 5 layers of cations thick, at its crystal's own lattice, with 4 × (H2O taken up) on each face of the cell", "what_changes": "the phase and its face", "about": "These values are gathered from the members' own records, and the series may have further members that aren't given here. A pair of members is compared in the methods that have both. The methods disagree on it if two put it in opposite orders, each by more than any stated margin, and it's otherwise too close to tell if one is within that margin. Signs are counted likewise. A percentage is null where the mean size is within the margin. Agreement between methods doesn't show that they're right.", "quantities": [{"quantity": "the mean surface energy of its two faces, against free H2O at 0 K, in J/m²", "methods_and_checks": ["Single points, in VASP unless another code is named, on r²SCAN+rVV10 structures that the learned potential PET-MAD searched, at 0 K with static nuclei. One-shot HSE06 is HSE06's energy and levels on r²SCAN+rVV10's orbitals, without self-consistency. r²SCAN+rVV10's adsorption energies of water, with no vibrations, against 10 heats measured on oxides' powders: 39% off on average (our mark is 25%), and 10 are too large in size; the changes between them are 59% off (mark 50%), and 26 of 33 go the right way. This missed our marks. r²SCAN+rVV10's adsorption energies of water and ammonia, with no vibrations, against 6 from thermal desorption off single faces of TiO2 and MgO: 24% off on average (our mark is 25%), and 5 are too large in size; the changes between them are 40% off (mark 50%), and 6 of 6 go the right way. This met our marks. r²SCAN+rVV10's surface energies with water, against 7 measured on powders: 62% off on average (our mark is 25%), and 0 are too large in size; the changes between them are 92% off (mark 50%), and 13 of 17 go the right way. This missed our marks. A search with twice the effort, from another seed, found a lower form, by over 0.02 J/m², in 3 of 34 films with an ending or moved ions that keep their phase. The largest gain was 0.09 J/m², or 8% of their mean surface energy. The records give the forms so found, but a film with no such start may have missed as much."], "members": [{"member": "cubic (Fm-3m), (111)", "note": "It has left its phase, as it was cut, and its middle fits the tetragonal (P4₂/nmc) crystal."}, {"member": "cubic P-43m (the rhombohedral R3m phase before any strain), (111)", "note": "It has left its phase, as it was cut, and its middle fits the polar orthorhombic (Pca2₁) crystal. Some of its molecules are on no cation, and its levels depend on how those are turned, so they aren't compared. Its cut leaves two unlike faces."}, {"member": "monoclinic (P2₁/c), (-111)", "note": "Some of its molecules are on no cation, and its levels depend on how those are turned, so they aren't compared.", "r²SCAN+rVV10": -0.395, "r²SCAN": -0.425, "PBEsol": -0.519, "LDA": -0.842, "one-shot HSE06": -0.303}, {"member": "monoclinic (P2₁/c), (111)", "r²SCAN+rVV10": -0.156, "r²SCAN": -0.191, "PBEsol": -0.238, "LDA": -0.533, "one-shot HSE06": -0.064}, {"member": "non-polar orthorhombic (Pbcn), (111)", "note": "The bare film that its change counts from is only metastable, 0.27 J/m² over one that has left the phase, in r²SCAN+rVV10. Some of its molecules are on no cation, and its levels depend on how those are turned, so they aren't compared.", "r²SCAN+rVV10": -0.304, "r²SCAN": -0.336, "PBEsol": -0.418, "LDA": -0.717, "one-shot HSE06": -0.238}, {"member": "polar orthorhombic (Pca2₁), (111)", "note": "Its faces have over 11 μC/cm² of uncancelled charge. Some of its molecules are on no cation, and its levels depend on how those are turned, so they aren't compared."}, {"member": "polar orthorhombic (Pmn2₁), (011)", "note": "It has left its phase, as it was cut, and its middle fits the monoclinic (P2₁/c) crystal. Some of its molecules are on no cation, and its levels depend on how those are turned, so they aren't compared."}, {"member": "polar orthorhombic (Pmn2₁), (110)", "r²SCAN+rVV10": -0.352, "r²SCAN": -0.386, "PBEsol": -0.452, "LDA": -0.786, "one-shot HSE06": -0.268}, {"member": "rhombohedral (R3), (111)", "note": "It has left its phase, as it was cut. Some of its molecules are on no cation, and its levels depend on how those are turned, so they aren't compared."}, {"member": "tetragonal (P4₂/nmc), (101)", "note": "A film that we count as having left this phase is 0.12 J/m² lower in r²SCAN+rVV10. Any faces with which it leaves its phase are passed over, so its faces needn't be those that it has at other thicknesses. The bare film that its change counts from is only metastable, 0.09 J/m² over one that has left the phase, in r²SCAN+rVV10. Some of its molecules are on no cation, and its levels depend on how those are turned, so they aren't compared.", "r²SCAN+rVV10": -0.321, "r²SCAN": -0.383, "PBEsol": -0.467, "LDA": -0.778, "one-shot HSE06": -0.298}], "agreement": {"margin": 0.02, "all methods": {"on_each_member's_sign": {"agree": 5, "disagree": 0}, "on_each_pair's_order": {"agree": 7, "disagree": 1, "too_close_to_tell": 2}}, "r²SCAN against r²SCAN+rVV10": {"on_each_member's_sign": {"agree": 5, "disagree": 0}, "on_each_pair's_order": {"agree": 8, "disagree": 0, "too_close_to_tell": 2}, "mean_difference": -0.0386, "mean_absolute_difference_as_percent_of_the_mean_size": 12.6, "mean_absolute_difference_in_changes_between_members_as_percent_of_their_mean_size": 12.7}, "PBEsol against r²SCAN+rVV10": {"on_each_member's_sign": {"agree": 5, "disagree": 0}, "on_each_pair's_order": {"agree": 8, "disagree": 0, "too_close_to_tell": 2}, "mean_difference": -0.113, "mean_absolute_difference_as_percent_of_the_mean_size": 37.0, "mean_absolute_difference_in_changes_between_members_as_percent_of_their_mean_size": 28.9}, "LDA against r²SCAN+rVV10": {"on_each_member's_sign": {"agree": 5, "disagree": 0}, "on_each_pair's_order": {"agree": 8, "disagree": 0, "too_close_to_tell": 2}, "mean_difference": -0.426, "mean_absolute_difference_as_percent_of_the_mean_size": 139.3, "mean_absolute_difference_in_changes_between_members_as_percent_of_their_mean_size": 36.9}, "one-shot HSE06 against r²SCAN+rVV10": {"on_each_member's_sign": {"agree": 5, "disagree": 0}, "on_each_pair's_order": {"agree": 7, "disagree": 1, "too_close_to_tell": 2}, "mean_difference": 0.0714, "mean_absolute_difference_as_percent_of_the_mean_size": 23.4, "mean_absolute_difference_in_changes_between_members_as_percent_of_their_mean_size": 31.2}}}, {"quantity": "the film's energy over the compound's usual crystal, against free H2O at 0 K, in meV per cation", "methods_and_checks": ["Single points, in VASP unless another code is named, on r²SCAN+rVV10 structures that the learned potential PET-MAD searched, at 0 K with static nuclei. One-shot HSE06 is HSE06's energy and levels on r²SCAN+rVV10's orbitals, without self-consistency. r²SCAN+rVV10's adsorption energies of water, with no vibrations, against 10 heats measured on oxides' powders: 39% off on average (our mark is 25%), and 10 are too large in size; the changes between them are 59% off (mark 50%), and 26 of 33 go the right way. This missed our marks. r²SCAN+rVV10's adsorption energies of water and ammonia, with no vibrations, against 6 from thermal desorption off single faces of TiO2 and MgO: 24% off on average (our mark is 25%), and 5 are too large in size; the changes between them are 40% off (mark 50%), and 6 of 6 go the right way. This met our marks. r²SCAN+rVV10's surface energies with water, against 7 measured on powders: 62% off on average (our mark is 25%), and 0 are too large in size; the changes between them are 92% off (mark 50%), and 13 of 17 go the right way. This missed our marks. A search with twice the effort, from another seed, found a lower form, by over 0.02 J/m², in 3 of 34 films with an ending or moved ions that keep their phase. The largest gain was 0.09 J/m², or 8% of their mean surface energy. The records give the forms so found, but a film with no such start may have missed as much."], "members": [{"member": "cubic (Fm-3m), (111)", "note": "It has left its phase, as it was cut, and its middle fits the tetragonal (P4₂/nmc) crystal.", "r²SCAN+rVV10": 48.0, "r²SCAN": 56.0, "PBEsol": 38.0, "LDA": -69.9, "one-shot HSE06": 102.0}, {"member": "cubic P-43m (the rhombohedral R3m phase before any strain), (111)", "note": "It has left its phase, as it was cut, and its middle fits the polar orthorhombic (Pca2₁) crystal. Some of its molecules are on no cation, and its levels depend on how those are turned, so they aren't compared. Its cut leaves two unlike faces.", "r²SCAN+rVV10": 15.1, "r²SCAN": 21.6, "PBEsol": -2.7, "LDA": -115.3, "one-shot HSE06": 63.0}, {"member": "monoclinic (P2₁/c), (-111)", "note": "Some of its molecules are on no cation, and its levels depend on how those are turned, so they aren't compared.", "r²SCAN+rVV10": -107.4, "r²SCAN": -115.5, "PBEsol": -141.1, "LDA": -229.0, "one-shot HSE06": -82.3}, {"member": "monoclinic (P2₁/c), (111)", "r²SCAN+rVV10": -47.2, "r²SCAN": -57.9, "PBEsol": -72.3, "LDA": -161.8, "one-shot HSE06": -19.5}, {"member": "non-polar orthorhombic (Pbcn), (111)", "note": "The bare film that its change counts from is only metastable, 0.27 J/m² over one that has left the phase, in r²SCAN+rVV10. Some of its molecules are on no cation, and its levels depend on how those are turned, so they aren't compared.", "r²SCAN+rVV10": 29.0, "r²SCAN": -8.2, "PBEsol": 7.6, "LDA": -30.4, "one-shot HSE06": -6.0}, {"member": "polar orthorhombic (Pca2₁), (111)", "note": "Its faces have over 11 μC/cm² of uncancelled charge. Some of its molecules are on no cation, and its levels depend on how those are turned, so they aren't compared.", "r²SCAN+rVV10": 3.9, "r²SCAN": 6.9, "PBEsol": -12.8, "LDA": -114.7, "one-shot HSE06": 47.5}, {"member": "polar orthorhombic (Pmn2₁), (011)", "note": "It has left its phase, as it was cut, and its middle fits the monoclinic (P2₁/c) crystal. Some of its molecules are on no cation, and its levels depend on how those are turned, so they aren't compared.", "r²SCAN+rVV10": -66.8, "r²SCAN": -74.3, "PBEsol": -92.8, "LDA": -179.7, "one-shot HSE06": -40.7}, {"member": "polar orthorhombic (Pmn2₁), (110)", "r²SCAN+rVV10": 7.4, "r²SCAN": 12.6, "PBEsol": -16.6, "LDA": -127.8, "one-shot HSE06": 58.1}, {"member": "rhombohedral (R3), (111)", "note": "It has left its phase, as it was cut. Some of its molecules are on no cation, and its levels depend on how those are turned, so they aren't compared.", "r²SCAN+rVV10": 32.9, "r²SCAN": 24.3, "PBEsol": 9.2, "LDA": -76.4, "one-shot HSE06": 49.9}, {"member": "tetragonal (P4₂/nmc), (101)", "note": "A film that we count as having left this phase is 0.12 J/m² lower in r²SCAN+rVV10. Any faces with which it leaves its phase are passed over, so its faces needn't be those that it has at other thicknesses. The bare film that its change counts from is only metastable, 0.09 J/m² over one that has left the phase, in r²SCAN+rVV10. Some of its molecules are on no cation, and its levels depend on how those are turned, so they aren't compared.", "r²SCAN+rVV10": 38.1, "r²SCAN": 40.7, "PBEsol": 4.5, "LDA": -102.5, "one-shot HSE06": 72.4}], "agreement": {"margin": 3.0, "all methods": {"on_each_member's_sign": {"agree": 3, "disagree": 7}, "on_each_pair's_order": {"agree": 33, "disagree": 10, "too_close_to_tell": 2}}, "r²SCAN against r²SCAN+rVV10": {"on_each_member's_sign": {"agree": 9, "disagree": 1}, "on_each_pair's_order": {"agree": 41, "disagree": 3, "too_close_to_tell": 1}, "mean_difference": -4.68, "mean_absolute_difference_as_percent_of_the_mean_size": 24.6, "mean_absolute_difference_in_changes_between_members_as_percent_of_their_mean_size": 24.4}, "PBEsol against r²SCAN+rVV10": {"on_each_member's_sign": {"agree": 7, "disagree": 2, "too_close_to_tell": 1}, "on_each_pair's_order": {"agree": 41, "disagree": 3, "too_close_to_tell": 1}, "mean_difference": -23.2, "mean_absolute_difference_as_percent_of_the_mean_size": 58.6, "mean_absolute_difference_in_changes_between_members_as_percent_of_their_mean_size": 14.7}, "LDA against r²SCAN+rVV10": {"on_each_member's_sign": {"agree": 3, "disagree": 7}, "on_each_pair's_order": {"agree": 39, "disagree": 5, "too_close_to_tell": 1}, "mean_difference": -116.0, "mean_absolute_difference_as_percent_of_the_mean_size": 293.2, "mean_absolute_difference_in_changes_between_members_as_percent_of_their_mean_size": 39.0}, "one-shot HSE06 against r²SCAN+rVV10": {"on_each_member's_sign": {"agree": 9, "disagree": 1}, "on_each_pair's_order": {"agree": 39, "disagree": 5, "too_close_to_tell": 1}, "mean_difference": 29.1, "mean_absolute_difference_as_percent_of_the_mean_size": 91.3, "mean_absolute_difference_in_changes_between_members_as_percent_of_their_mean_size": 46.2}}}, {"quantity": "the film's gap, in eV", "methods_and_checks": ["Single points, in VASP unless another code is named, on r²SCAN+rVV10 structures that the learned potential PET-MAD searched, at 0 K with static nuclei. One-shot HSE06 is HSE06's energy and levels on r²SCAN+rVV10's orbitals, without self-consistency. The crystals' ionisation energies in HSE06, one-shot or self-consistent, against 9 from photoemission on oxides and GaN: 7% off on average (our mark is 10%), and 3 are too large in size; the changes between them are 71% off (mark 50%), and 24 of 27 go the right way. This missed our marks. A search with twice the effort, from another seed, found a lower form, by over 0.02 J/m², in 3 of 34 films with an ending or moved ions that keep their phase. The largest gain was 0.09 J/m², or 8% of their mean surface energy. The records give the forms so found, but a film with no such start may have missed as much. With hydrogen on the faces, the levels depend on which of several nearly tied arrangements is lowest. In 33 of our first 94 watered films with several forms, those within 0.1 eV of each other differed by over 0.5 eV in the vacuum's step, and by up to 1.9 eV, or 30% of an ionisation energy. One-shot gaps are wider than self-consistent ones by 10% in TiO2, 32% in CeO2, and within 5% of them in our other compounds that had both."], "members": [{"member": "cubic (Fm-3m), (111)", "note": "It has left its phase, as it was cut, and its middle fits the tetragonal (P4₂/nmc) crystal.", "r²SCAN+rVV10": 4.86, "one-shot HSE06": 5.64}, {"member": "cubic P-43m (the rhombohedral R3m phase before any strain), (111)", "note": "It has left its phase, as it was cut, and its middle fits the polar orthorhombic (Pca2₁) crystal. Some of its molecules are on no cation, and its levels depend on how those are turned, so they aren't compared. Its cut leaves two unlike faces."}, {"member": "monoclinic (P2₁/c), (-111)", "note": "Some of its molecules are on no cation, and its levels depend on how those are turned, so they aren't compared."}, {"member": "monoclinic (P2₁/c), (111)", "r²SCAN+rVV10": 4.71, "one-shot HSE06": 5.91}, {"member": "non-polar orthorhombic (Pbcn), (111)", "note": "The bare film that its change counts from is only metastable, 0.27 J/m² over one that has left the phase, in r²SCAN+rVV10. Some of its molecules are on no cation, and its levels depend on how those are turned, so they aren't compared."}, {"member": "polar orthorhombic (Pca2₁), (111)", "note": "Its faces have over 11 μC/cm² of uncancelled charge. Some of its molecules are on no cation, and its levels depend on how those are turned, so they aren't compared."}, {"member": "polar orthorhombic (Pmn2₁), (011)", "note": "It has left its phase, as it was cut, and its middle fits the monoclinic (P2₁/c) crystal. Some of its molecules are on no cation, and its levels depend on how those are turned, so they aren't compared."}, {"member": "polar orthorhombic (Pmn2₁), (110)", "r²SCAN+rVV10": 4.43, "one-shot HSE06": 5.67}, {"member": "rhombohedral (R3), (111)", "note": "It has left its phase, as it was cut. Some of its molecules are on no cation, and its levels depend on how those are turned, so they aren't compared."}, {"member": "tetragonal (P4₂/nmc), (101)", "note": "A film that we count as having left this phase is 0.12 J/m² lower in r²SCAN+rVV10. Any faces with which it leaves its phase are passed over, so its faces needn't be those that it has at other thicknesses. The bare film that its change counts from is only metastable, 0.09 J/m² over one that has left the phase, in r²SCAN+rVV10. Some of its molecules are on no cation, and its levels depend on how those are turned, so they aren't compared."}], "agreement": {"margin": 0.05, "one-shot HSE06 against r²SCAN+rVV10": {"on_each_member's_sign": {"agree": 3, "disagree": 0}, "on_each_pair's_order": {"agree": 1, "disagree": 1, "too_close_to_tell": 1}, "mean_difference": 1.07, "mean_absolute_difference_as_percent_of_the_mean_size": 23.0, "mean_absolute_difference_in_changes_between_members_as_percent_of_their_mean_size": 107.0}}}, {"quantity": "the crystal's ionisation energy through the film's faces, as their mean, in eV", "methods_and_checks": ["Single points, in VASP unless another code is named, on r²SCAN+rVV10 structures that the learned potential PET-MAD searched, at 0 K with static nuclei. One-shot HSE06 is HSE06's energy and levels on r²SCAN+rVV10's orbitals, without self-consistency. The crystals' ionisation energies in HSE06, one-shot or self-consistent, against 9 from photoemission on oxides and GaN: 7% off on average (our mark is 10%), and 3 are too large in size; the changes between them are 71% off (mark 50%), and 24 of 27 go the right way. This missed our marks. A search with twice the effort, from another seed, found a lower form, by over 0.02 J/m², in 3 of 34 films with an ending or moved ions that keep their phase. The largest gain was 0.09 J/m², or 8% of their mean surface energy. The records give the forms so found, but a film with no such start may have missed as much. With hydrogen on the faces, the levels depend on which of several nearly tied arrangements is lowest. In 33 of our first 94 watered films with several forms, those within 0.1 eV of each other differed by over 0.5 eV in the vacuum's step, and by up to 1.9 eV, or 30% of an ionisation energy. One-shot gaps are wider than self-consistent ones by 10% in TiO2, 32% in CeO2, and within 5% of them in our other compounds that had both."], "members": [{"member": "cubic (Fm-3m), (111)", "note": "It has left its phase, as it was cut, and its middle fits the tetragonal (P4₂/nmc) crystal."}, {"member": "cubic P-43m (the rhombohedral R3m phase before any strain), (111)", "note": "It has left its phase, as it was cut, and its middle fits the polar orthorhombic (Pca2₁) crystal. Some of its molecules are on no cation, and its levels depend on how those are turned, so they aren't compared. Its cut leaves two unlike faces."}, {"member": "monoclinic (P2₁/c), (-111)", "note": "Some of its molecules are on no cation, and its levels depend on how those are turned, so they aren't compared."}, {"member": "monoclinic (P2₁/c), (111)", "r²SCAN+rVV10": 6.3, "one-shot HSE06": 7.04}, {"member": "non-polar orthorhombic (Pbcn), (111)", "note": "The bare film that its change counts from is only metastable, 0.27 J/m² over one that has left the phase, in r²SCAN+rVV10. Some of its molecules are on no cation, and its levels depend on how those are turned, so they aren't compared."}, {"member": "polar orthorhombic (Pca2₁), (111)", "note": "Its faces have over 11 μC/cm² of uncancelled charge. Some of its molecules are on no cation, and its levels depend on how those are turned, so they aren't compared."}, {"member": "polar orthorhombic (Pmn2₁), (011)", "note": "It has left its phase, as it was cut, and its middle fits the monoclinic (P2₁/c) crystal. Some of its molecules are on no cation, and its levels depend on how those are turned, so they aren't compared."}, {"member": "polar orthorhombic (Pmn2₁), (110)", "r²SCAN+rVV10": 5.84, "one-shot HSE06": 6.6}, {"member": "rhombohedral (R3), (111)", "note": "It has left its phase, as it was cut. Some of its molecules are on no cation, and its levels depend on how those are turned, so they aren't compared."}, {"member": "tetragonal (P4₂/nmc), (101)", "note": "A film that we count as having left this phase is 0.12 J/m² lower in r²SCAN+rVV10. Any faces with which it leaves its phase are passed over, so its faces needn't be those that it has at other thicknesses. The bare film that its change counts from is only metastable, 0.09 J/m² over one that has left the phase, in r²SCAN+rVV10. Some of its molecules are on no cation, and its levels depend on how those are turned, so they aren't compared."}], "agreement": {"margin": 0.05, "one-shot HSE06 against r²SCAN+rVV10": {"on_each_member's_sign": {"agree": 2, "disagree": 0}, "on_each_pair's_order": {"agree": 1, "disagree": 0}, "mean_difference": 0.75, "mean_absolute_difference_as_percent_of_the_mean_size": 12.4, "mean_absolute_difference_in_changes_between_members_as_percent_of_their_mean_size": 4.3}}}, {"quantity": "the energy of the change from the bare film, against free H2O at 0 K, in eV for each (H2O taken up)", "methods_and_checks": ["Single points, in VASP unless another code is named, on r²SCAN+rVV10 structures that the learned potential PET-MAD searched, at 0 K with static nuclei. One-shot HSE06 is HSE06's energy and levels on r²SCAN+rVV10's orbitals, without self-consistency. r²SCAN+rVV10's adsorption energies of water, with no vibrations, against 10 heats measured on oxides' powders: 39% off on average (our mark is 25%), and 10 are too large in size; the changes between them are 59% off (mark 50%), and 26 of 33 go the right way. This missed our marks. r²SCAN+rVV10's adsorption energies of water and ammonia, with no vibrations, against 6 from thermal desorption off single faces of TiO2 and MgO: 24% off on average (our mark is 25%), and 5 are too large in size; the changes between them are 40% off (mark 50%), and 6 of 6 go the right way. This met our marks. r²SCAN+rVV10's surface energies with water, against 7 measured on powders: 62% off on average (our mark is 25%), and 0 are too large in size; the changes between them are 92% off (mark 50%), and 13 of 17 go the right way. This missed our marks. A search with twice the effort, from another seed, found a lower form, by over 0.02 J/m², in 3 of 34 films with an ending or moved ions that keep their phase. The largest gain was 0.09 J/m², or 8% of their mean surface energy. The records give the forms so found, but a film with no such start may have missed as much."], "members": [{"member": "cubic (Fm-3m), (111)", "note": "It has left its phase, as it was cut, and its middle fits the tetragonal (P4₂/nmc) crystal.", "r²SCAN+rVV10": -1.311, "r²SCAN": -1.191, "PBEsol": -1.129, "LDA": -1.482, "one-shot HSE06": -1.014}, {"member": "cubic P-43m (the rhombohedral R3m phase before any strain), (111)", "note": "It has left its phase, as it was cut, and its middle fits the polar orthorhombic (Pca2₁) crystal. Some of its molecules are on no cation, and its levels depend on how those are turned, so they aren't compared. Its cut leaves two unlike faces.", "r²SCAN+rVV10": -1.371, "r²SCAN": -1.243, "PBEsol": -1.211, "LDA": -1.593, "one-shot HSE06": -1.083}, {"member": "monoclinic (P2₁/c), (-111)", "note": "Some of its molecules are on no cation, and its levels depend on how those are turned, so they aren't compared.", "r²SCAN+rVV10": -1.291, "r²SCAN": -1.147, "PBEsol": -1.154, "LDA": -1.522, "one-shot HSE06": -0.974}, {"member": "monoclinic (P2₁/c), (111)", "r²SCAN+rVV10": -1.43, "r²SCAN": -1.272, "PBEsol": -1.243, "LDA": -1.651, "one-shot HSE06": -1.073}, {"member": "non-polar orthorhombic (Pbcn), (111)", "note": "The bare film that its change counts from is only metastable, 0.27 J/m² over one that has left the phase, in r²SCAN+rVV10. Some of its molecules are on no cation, and its levels depend on how those are turned, so they aren't compared.", "r²SCAN+rVV10": -1.51, "r²SCAN": -1.369, "PBEsol": -1.343, "LDA": -1.718, "one-shot HSE06": -1.196}, {"member": "polar orthorhombic (Pca2₁), (111)", "note": "Its faces have over 11 μC/cm² of uncancelled charge. Some of its molecules are on no cation, and its levels depend on how those are turned, so they aren't compared.", "r²SCAN+rVV10": -1.338, "r²SCAN": -1.189, "PBEsol": -1.179, "LDA": -1.578, "one-shot HSE06": -1.012}, {"member": "polar orthorhombic (Pmn2₁), (110)", "r²SCAN+rVV10": -1.464, "r²SCAN": -1.31, "PBEsol": -1.302, "LDA": -1.721, "one-shot HSE06": -1.135}, {"member": "tetragonal (P4₂/nmc), (101)", "note": "A film that we count as having left this phase is 0.12 J/m² lower in r²SCAN+rVV10. Any faces with which it leaves its phase are passed over, so its faces needn't be those that it has at other thicknesses. The bare film that its change counts from is only metastable, 0.09 J/m² over one that has left the phase, in r²SCAN+rVV10. Some of its molecules are on no cation, and its levels depend on how those are turned, so they aren't compared.", "r²SCAN+rVV10": -1.31, "r²SCAN": -1.185, "PBEsol": -1.192, "LDA": -1.573, "one-shot HSE06": -1.047}], "agreement": {"margin": 0.03, "all methods": {"on_each_member's_sign": {"agree": 8, "disagree": 0}, "on_each_pair's_order": {"agree": 17, "disagree": 1, "too_close_to_tell": 10}}, "r²SCAN against r²SCAN+rVV10": {"on_each_member's_sign": {"agree": 8, "disagree": 0}, "on_each_pair's_order": {"agree": 22, "disagree": 0, "too_close_to_tell": 6}, "mean_difference": 0.14, "mean_absolute_difference_as_percent_of_the_mean_size": 10.1, "mean_absolute_difference_in_changes_between_members_as_percent_of_their_mean_size": 17.7}, "PBEsol against r²SCAN+rVV10": {"on_each_member's_sign": {"agree": 8, "disagree": 0}, "on_each_pair's_order": {"agree": 21, "disagree": 0, "too_close_to_tell": 7}, "mean_difference": 0.159, "mean_absolute_difference_as_percent_of_the_mean_size": 11.5, "mean_absolute_difference_in_changes_between_members_as_percent_of_their_mean_size": 27.3}, "LDA against r²SCAN+rVV10": {"on_each_member's_sign": {"agree": 8, "disagree": 0}, "on_each_pair's_order": {"agree": 20, "disagree": 0, "too_close_to_tell": 8}, "mean_difference": -0.227, "mean_absolute_difference_as_percent_of_the_mean_size": 16.4, "mean_absolute_difference_in_changes_between_members_as_percent_of_their_mean_size": 35.5}, "one-shot HSE06 against r²SCAN+rVV10": {"on_each_member's_sign": {"agree": 8, "disagree": 0}, "on_each_pair's_order": {"agree": 21, "disagree": 0, "too_close_to_tell": 7}, "mean_difference": 0.311, "mean_absolute_difference_as_percent_of_the_mean_size": 22.6, "mean_absolute_difference_in_changes_between_members_as_percent_of_their_mean_size": 35.4}}}, {"quantity": "the mean surface stress, in N/m", "methods_and_checks": ["Single points, in VASP unless another code is named, on r²SCAN+rVV10 structures that the learned potential PET-MAD searched, at 0 K with static nuclei. One-shot HSE06 is HSE06's energy and levels on r²SCAN+rVV10's orbitals, without self-consistency. It hasn't been checked against measurements. A search with twice the effort, from another seed, found a lower form, by over 0.02 J/m², in 3 of 34 films with an ending or moved ions that keep their phase. The largest gain was 0.09 J/m², or 8% of their mean surface energy. The records give the forms so found, but a film with no such start may have missed as much."], "members": [{"member": "cubic (Fm-3m), (111)", "note": "It has left its phase, as it was cut, and its middle fits the tetragonal (P4₂/nmc) crystal."}, {"member": "cubic P-43m (the rhombohedral R3m phase before any strain), (111)", "note": "It has left its phase, as it was cut, and its middle fits the polar orthorhombic (Pca2₁) crystal. Some of its molecules are on no cation, and its levels depend on how those are turned, so they aren't compared. Its cut leaves two unlike faces."}, {"member": "monoclinic (P2₁/c), (-111)", "note": "Some of its molecules are on no cation, and its levels depend on how those are turned, so they aren't compared.", "r²SCAN+rVV10": 1.38}, {"member": "monoclinic (P2₁/c), (111)", "r²SCAN+rVV10": 0.33}, {"member": "non-polar orthorhombic (Pbcn), (111)", "note": "The bare film that its change counts from is only metastable, 0.27 J/m² over one that has left the phase, in r²SCAN+rVV10. Some of its molecules are on no cation, and its levels depend on how those are turned, so they aren't compared.", "r²SCAN+rVV10": 0.12}, {"member": "polar orthorhombic (Pca2₁), (111)", "note": "Its faces have over 11 μC/cm² of uncancelled charge. Some of its molecules are on no cation, and its levels depend on how those are turned, so they aren't compared."}, {"member": "polar orthorhombic (Pmn2₁), (011)", "note": "It has left its phase, as it was cut, and its middle fits the monoclinic (P2₁/c) crystal. Some of its molecules are on no cation, and its levels depend on how those are turned, so they aren't compared."}, {"member": "polar orthorhombic (Pmn2₁), (110)", "r²SCAN+rVV10": -0.4}, {"member": "rhombohedral (R3), (111)", "note": "It has left its phase, as it was cut. Some of its molecules are on no cation, and its levels depend on how those are turned, so they aren't compared."}, {"member": "tetragonal (P4₂/nmc), (101)", "note": "A film that we count as having left this phase is 0.12 J/m² lower in r²SCAN+rVV10. Any faces with which it leaves its phase are passed over, so its faces needn't be those that it has at other thicknesses. The bare film that its change counts from is only metastable, 0.09 J/m² over one that has left the phase, in r²SCAN+rVV10. Some of its molecules are on no cation, and its levels depend on how those are turned, so they aren't compared.", "r²SCAN+rVV10": -1.66}]}, {"quantity": "the polar shift in the film's middle, as a percentage of the crystal's", "methods_and_checks": ["Single points, in VASP unless another code is named, on r²SCAN+rVV10 structures that the learned potential PET-MAD searched, at 0 K with static nuclei. One-shot HSE06 is HSE06's energy and levels on r²SCAN+rVV10's orbitals, without self-consistency. It hasn't been checked against measurements. A search with twice the effort, from another seed, found a lower form, by over 0.02 J/m², in 3 of 34 films with an ending or moved ions that keep their phase. The largest gain was 0.09 J/m², or 8% of their mean surface energy. The records give the forms so found, but a film with no such start may have missed as much. With hydrogen on the faces, the levels depend on which of several nearly tied arrangements is lowest. In 33 of our first 94 watered films with several forms, those within 0.1 eV of each other differed by over 0.5 eV in the vacuum's step, and by up to 1.9 eV, or 30% of an ionisation energy."], "members": [{"member": "polar orthorhombic (Pca2₁), (111)", "note": "Its faces have over 11 μC/cm² of uncancelled charge. Some of its molecules are on no cation, and its levels depend on how those are turned, so they aren't compared.", "r²SCAN+rVV10": 72.0}, {"member": "polar orthorhombic (Pmn2₁), (011)", "note": "It has left its phase, as it was cut, and its middle fits the monoclinic (P2₁/c) crystal. Some of its molecules are on no cation, and its levels depend on how those are turned, so they aren't compared."}, {"member": "polar orthorhombic (Pmn2₁), (110)", "r²SCAN+rVV10": 99.0}, {"member": "rhombohedral (R3), (111)", "note": "It has left its phase, as it was cut. Some of its molecules are on no cation, and its levels depend on how those are turned, so they aren't compared."}]}]}